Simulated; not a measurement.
{"formula": "FeRh4Al3", "space_group": "P4/mmm", "property": "electric field gradients and quadrupole couplings", "method": {"name": "r²SCAN", "program": "dft", "known_error": "In our tests on 74 crystals, none a known magnet or with a U, 83 quadrupole couplings lay typically 10% from the measured ones, but small ones can be far off, and in four salts with nearly degenerate d orbitals Fe's Mössbauer splittings were mostly 1.6 to 3 times too large."}, "notes": ["The gradients are for atoms at rest. Vzz is the tensor's principal value of largest size. A coupling is the size of eQVzz/h, for the isotope's tabulated quadrupole moment Q (Stone, IAEA, INDC(NDS)-0833, 2021). A site's number counts its element's sites in the structure's order.", "The gradients are those of the magnetic state, whose order, uneven filling of the orbitals or slight distortion can give a site a gradient or an asymmetry that the structure's symmetry forbids. Where it makes a site's atoms differ, the largest is given. An NQR line leaves out the hyperfine field of that order, which would split it.", "The remaining notes are on the crystal's structure and ground state.", "r²SCAN puts the magnetic metals Cr, Fe and Co too low in energy beside many of their compounds, so one that has been made can seem unstable, most of all where that element is among its competing phases.", "r²SCAN can give a metal moments that are too large, or that the real one lacks, and can choose the wrong order."], "caution": "Some of these results are doubtful; see the notes after them.", "values": {"sites": {"Fe": {"Vzz_1e21_V_per_m2": 2.9, "asymmetry": 0.0}, "Rh": {"Vzz_1e21_V_per_m2": -1.7, "asymmetry": 0.39}, "Al1": {"Vzz_1e21_V_per_m2": -0.37, "asymmetry": 0.0, "Vzz_axis": "along c", "isotope": "27Al", "quadrupole_coupling_size_MHz": 1.31, "highest_NQR_line_MHz": 0.394}, "Al2": {"Vzz_1e21_V_per_m2": 0.41, "asymmetry": 0.0, "Vzz_axis": "along c", "isotope": "27Al", "quadrupole_coupling_size_MHz": 1.45, "highest_NQR_line_MHz": 0.435}, "Al3": {"Vzz_1e21_V_per_m2": 0.02}}}, "structure": {"cell": {"a": 4.216, "c": 5.965}, "sites": [["Fe", "1a", 0, 0, 0], ["Rh", "4i", 0, 0.5, 0.2506], ["Al", "1b", 0, 0, 0.5], ["Al", "1c", 0.5, 0.5, 0], ["Al", "1d", 0.5, 0.5, 0.5]], "relaxed_in": "r²SCAN", "starting_structure": "a calculated one from the Alexandria database"}, "ground_state": {"method": "r²SCAN", "program": "dft", "energy_above_hull_meV_per_atom": 6, "magnetic_order": "antiferromagnetic"}, "notes_on_the_results": {"notes": ["By Löwdin's projections, Al1's p orbital along the axis of Vzz holds 0.84 electrons, and the two across it 0.73 each on average; Al2's p orbital along the axis of Vzz holds 0.70 electrons, and the two across it 0.81 each on average; Al3's p orbital along the axis of Vzz holds 0.74 electrons, and the two across it 0.73 each on average. These counts move charge from anions to cations, so they compare only between sites with like neighbours, and to about 0.03 electron. In our tests an imbalance of under 0.2 electron followed the gradient poorly.", "At Fe and Rh, a coarser mesh of k-points may change the gradient by up to a quarter, or by 0.04 × 10²¹ V/m² where it is small.", "At Al3 the asymmetry comes out as 0.00, with Vzz along c, and 27Al's coupling and highest NQR line as 0.064 and 0.019 MHz. Only Vzz is given as a value, and it shows only that the gradient is near zero, since in a metal so small a one may be mostly the k-mesh's noise.", "The remaining notes are on the crystal's structure and ground state.", "The crystal lies 6 meV per atom above another structure of this formula, one from our own calculations in space group Im-3m."]}, "run_times": {"this_property": ["r²SCAN single point with electric field gradients, 2 runs (16 atoms, spin-polarised): 18 s (432 k-points) and 25 s (968 k-points) on 16 vCPUs (AMD EPYC).", "r²SCAN single point (16 atoms, 432 k-points, spin-polarised): 20 s on 16 vCPUs (AMD EPYC).", "Together these used 17 vCPU-minutes."]}}